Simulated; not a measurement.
{"formula": "Cs5BaI8", "space_group": "I-4", "property": "magnetic ground state among collinear orders", "method": {"name": "r²SCAN+rVV10", "program": "dft", "known_error": "On oxides and halides that come out as metals without a U in our tests, it told rightly whether a magnet has a net moment or is an antiferromagnet in 25 of 44, and gave moments to 32 of 38 that have no magnetic order. Its competing phases and elements may have used any of our builds. Put on one zero, their energies agreed within 0.13 meV per atom in nine of ten, but about one magnetic run in fifty ended in another state."}, "notes": ["The moments are spins alone, and a site's is that within a sphere whose radius is about 0.4 of its atom's shortest bond.", "A label such as I1 counts that element's sites, in the structure's order.", "The values with spin–orbit coupling rest on a further run, with no atom moved and the spins started along c. All the others leave it out.", "Without a U, r²SCAN+rVV10 can turn an insulating oxide or halide with moments into a metal.", "r²SCAN+rVV10 can give a metal moments that are too large, or that the real one lacks, and can choose the wrong order."], "caution": "Some of these results are doubtful; see the notes after them.", "structure": {"cell": {"a": 11.081, "c": 11.101}, "sites": [["Cs", "2a", 0, 0, 0], ["Cs", "8g", 0.1165, 0.2417, 0.636], ["Ba", "2c", 0, 0.5, 0.25], ["I", "8g", 0.0649, 0.3422, 0.9714], ["I", "8g", 0.082, 0.1935, 0.2975]], "relaxed_in": "r²SCAN+rVV10", "starting_structure": "a calculated one from the Alexandria database"}, "values": {"magnetic_order": "ferromagnetic", "kind_of_order_is_decided_in_this_method": false, "net_moment_μB_per_formula_unit": 1.0, "magnetisation_T": 0.017, "site_moments_μB": {"I1": 0.17, "I2": 0.04}, "spin_polarisation_at_fermi_level_percent": -100, "whole_band_gap_of_the_insulating_spin_eV": 4.62, "with_spin_orbit": {"sizes_of_spin_moments_μB": {"I": {"from": 0.04, "to": 0.15}}, "net_spin_moment_μB_per_formula_unit": 0.82}, "without_it_on_the_same_k_points": {"sizes_of_spin_moments_μB": {"I": {"from": 0.04, "to": 0.17}}, "net_spin_moment_μB_per_formula_unit": 1.0}, "list_of_orders": [{"order": "parallel spins", "energy_meV_per_magnetic_atom": 0}, {"order": "spins opposed in all of the I1–I1 pairs at 5.50 Å and all at 5.59 Å", "energy_meV_per_magnetic_atom": 0.3}, {"order": "spins opposed in none of the I1–I1 pairs at 5.50 Å and all at 5.59 Å", "energy_meV_per_magnetic_atom": 0.6}, {"order": "spins opposed in all of the I1–I1 pairs at 5.50 Å and none at 5.59 Å", "energy_meV_per_magnetic_atom": 0.8}]}, "ground_state": {"method": "r²SCAN+rVV10", "program": "dft", "energy_above_hull_meV_per_atom": 61}, "notes_on_the_results": {"notes": ["By their coarse meshes of k-points, the list's energies can be several meV off.", "The polarisation is averaged over about 0.1 eV, and is negative since it favours the minority spin.", "The magnetic order is undecided, since the lowest states are too close to rank with confidence. One of them has opposed spins and no net moment, and the values are for another.", "This is the lowest state found from eight collinear starts. The list's distances and energies, per magnetic atom, are from rougher runs with fewer k-points, on the structure relaxed from parallel spins. With the full k-points, and relaxed only where that promised a gain, the best other state lies 0.3 meV per magnetic atom higher. The list leaves out the state without moments, which lies at +14.2. The atoms that count as magnetic here are half of the I.", "The ground state's Fermi level lies less than 0.1 eV below a gap of about 4.3 eV, with 1 hole between them for every 14 atoms. It is a half-metal, with its gap in the majority spin."]}}